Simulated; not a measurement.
{"formula": "GeS", "space_group": "Pnma", "property": "an insulator's gap by self-consistent GW, the same whatever the starting functional", "method": {"name": "QSGW, starting from the crystal as relaxed in r²SCAN+rVV10", "program": "VASP 6.6.1; our DFT code", "as_run": ["QSGW, by VASP on top of our DFT code's G₀W₀, on the structure that r²SCAN+rVV10 relaxed in our DFT code, without spin–orbit coupling or phonons. Starting from HSE06, the levels and orbitals are iterated in both G and the screening."], "by_quantity": ["band gap, least direct gap: QSGW"], "in_general": "Quasiparticle self-consistent GW iterates the levels and orbitals until they reproduce themselves, so it doesn't depend on the starting functional. Its screening lacks the attraction between electrons and holes and is too weak, so its gaps were 0.55 eV wider than measured ones on average over 154 crystals (Großmann and colleagues, 2025). Spin–orbit coupling and phonons, which both narrow gaps, are left out. Our DFT code calculates the first step and VASP the further cycles. Our own scripts extrapolate the first step in plane waves and k-points, add the cycles' change, corrected for their coarse mesh, and interpolate onto denser bands."}, "notes": ["QSGW, by VASP on top of our DFT code's G₀W₀, on the structure that r²SCAN+rVV10 relaxed in our DFT code, without spin–orbit coupling or phonons. Starting from HSE06, the levels and orbitals are iterated in both G and the screening."], "structure": {"cell": {"a": 10.574, "b": 3.604, "c": 4.424}, "sites": [["Ge", "4c", 0.1244, 0.25, 0.1302], ["S", "4c", 0.3476, 0.25, 0.9902]], "relaxed_in": "r²SCAN+rVV10", "starting_structure": "a measured one from the Crystallography Open Database"}, "values": {"band_gap_by_QSGW_in_eV": 2.05, "least_direct_gap_by_QSGW_in_eV": 2.08}, "notes_on_the_results": {"notes": ["Band gap by QSGW: 2.05 eV, indirect, from Γ to a point near k = (0, 0.33, 0). The least direct gap is 2.08 eV, at Γ. Other k-points, in another valley or along a flat band, lie so near an edge in energy that whether the gap is direct is too close to tell. Here k is in the reciprocal axes of the conventional cell.", "Between the two edge states HSE06 gives a gap of 1.71 eV, one step of GW from it gives 1.94 and QSGW gives 2.05."], "on_the_method": {"caveats": ["The numerical error is about ±0.09 eV, its largest part from the first step's extrapolations."], "uncertainty_of_the_calculation": {"band gap": "0.09 eV"}}}, "run_times": {"this_calculation": ["Our DFT code, G₀W₀@HSE06 quasiparticle energies with their ground state, 2 runs (8 atoms, 423 bands, 100 eV screening cutoff): 9.5 min (40 k-points) and 18 min (96 k-points) on 16 vCPUs (Intel Xeon).", "Our DFT code, G₀W₀@r²SCAN quasiparticle energies with their ground state, 4 runs (8 atoms, 6 k-points): from 20 s (423 bands, 100 eV screening cutoff) to 8.4 min (1,645 bands, 260 eV screening cutoff) on 4 vCPUs (Intel Xeon), summing to 11 min.", "Our DFT code, r²SCAN+rVV10 single point with band energies, 2 runs (8 atoms, 60 k-points): 4 s (bands at 1 k-point) and 9 s (bands at 35 k-points) on 4 vCPUs."]}}